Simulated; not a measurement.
{"formula": "LuIr", "space_group": "Pm-3m", "property": "relaxed structure and ground state", "method": {"name": "r²SCAN", "program": "ABINIT 10.8.3", "in_general": "The crystal is relaxed with density functional theory in ABINIT, a plane-wave PAW code, using r²SCAN, a meta-GGA functional, with spin. DFT starts from a learned potential's guess (PET-MAD or PET-OMat) where that lies near the starting structure, and from the starting structure too where the guess goes far. A few collinear magnetic orders are tried wherever a moment survives, and the relaxation keeps the starting symmetry unless such an order lowers it. All this is at 0 K, for perfectly ordered crystals, without zero-point energy, spin–orbit coupling, a Hubbard U or long-range dispersion forces. ABINIT's PAW files are the JTH set, which was made with PBE."}, "structure": {"cell": {"a": 3.347}, "sites": [["Lu", "1a", 0, 0, 0], ["Ir", "1b", 0.5, 0.5, 0.5]], "relaxed_in": "r²SCAN", "starting_structure": "a measured one from the Crystallography Open Database", "before_relaxation": {"space_group": "Pm-3m", "cell": {"a": 3.332}, "sites": [["Lu", "1a", 0, 0, 0], ["Ir", "1b", 0.5, 0.5, 0.5]]}}, "values": {"volume_Å3_per_atom": 18.75, "density_g_per_cm3": 16.26, "formation_energy_eV_per_atom": -0.976, "band_gap_eV": 0.0, "magnetic_order": "none"}, "measured": ["Measured at an unlisted temperature: a = 3.332 Å (Dwight et al., Acta Crystallographica 18, 835, 1965; COD 2310895). The relaxed volume is 1.4% larger."], "notes_on_the_results": {"notes": ["Relaxed LuIr: space group Pm-3m, 2 atoms in the primitive cell, 18.75 Å³ per atom, 16.26 g/cm³", "Neighbours: Lu has 8 Ir at 2.90 Å and 6 Lu at 3.35 Å. Ir has 8 Lu at 2.90 Å and 6 Ir at 3.35 Å.", "Formation energy: −0.976 eV per atom, from hcp Lu (space group P6_3/mmc) and fcc Ir (space group Fm-3m).", "Magnetism: no moments. No lower state came from starting with parallel or opposed spins.", "Band gap (r²SCAN): none, so it is a metal. The density of states at the Fermi level, averaged over about 0.1 eV, is 0.30 per eV per atom."]}, "run_times": {"this_calculation": ["ABINIT, r²SCAN single point, 8 runs (light settings): from 54 s (2 atoms, 1,024 k-points) to 9.2 min (4 atoms, 512 k-points, spin-polarised) on 16 vCPUs (AMD EPYC), summing to 32 min.", "The learned potential PET-OMat, finite-difference Hessian to precondition DFT's relaxation, 2 runs (2 atoms): 7 to 9 s each on 4 vCPUs (AMD EPYC).", "ABINIT, r²SCAN relaxation, 2 runs (2 atoms, 2 steps): 75 s (1,372 k-points) and 2.5 min (2,916 k-points) on 16 vCPUs (AMD EPYC).", "ABINIT, r²SCAN single point with band energies (2 atoms, 1,372 k-points, bands at 118 k-points): 89 s on 16 vCPUs (AMD EPYC).", "Together these used 9.8 vCPU-hours."]}}